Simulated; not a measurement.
{"subject": "Diffusion of one Zr adatom at a close-packed step of W(110)", "series": ["Adatoms at a close-packed step of W(110), in which the adatom changes", "Zr adatoms at a close-packed step of metals' bcc (110) faces, in which the substrate's metal changes"], "substrate": "The cell has W₈₀ and one adatom, in 10.95 × 11.83 Å at 90°, and is 24.8 Å high. It was cut from the bcc crystal (a = 3.162 Å in r²SCAN+rVV10), with close-packed rows along x, and its lowest 40 atoms are held. The slab is the vicinal (5 4 1) face, whose straight steps have no kinks and lie only four or five rows apart. The clean slab was relaxed in each semilocal method, also from one random shake, which found nothing lower by over 0.02 eV. No other reconstruction was tried, whatever the real face does.", "method": {"r²SCAN+rVV10": "Plane-wave PAW in the DFT code, with a cutoff of 450 eV (the middle of a smooth one), 3 × 3 k-points centred on Γ, Gaussian smearing of 0.15 eV extrapolated to zero, and a dipole correction. Spin is collinear, with a free moment. Each site and saddle is converged to 0.03 eV/Å on DFT's own forces, and each saddle's DFT curvature along its path is negative or nearly zero, unless a doubt says otherwise. Forces had an SCF tolerance of 1e-6 eV an atom, which is looser than the default. Each energy had the default, and the program's search for lower electronic states. In a magnetic slab that search keeps the order of the slab's moments.", "PBEsol": "Converged in the same way at its own lattice constant (-0.2%), with a cutoff of 420 eV. Its points began at r²SCAN+rVV10's, and it had no search of its own for other sites or paths.", "RPBE": "Converged in the same way at its own lattice constant (+1.1%), with a cutoff of 420 eV. Its points began at r²SCAN+rVV10's, and it had no search of its own for other sites or paths.", "search": "The learned potential PET-MAD-S v1.6.0 and then PET-OMAD-S v1.0.0, corrected to this case's 34 r²SCAN+rVV10 points, proposed the structures. From 25 unlike places it found 4 sites and traced 3 paths between sites, and 2 exchanges with one surface atom, of which DFT followed the lowest if it came within about 0.6 eV of the hops. Every energy here is DFT's, but which sites a saddle joins, and the stability of each point in other directions, rest on that corrected potential.", "left_out": "The energies have no zero-point or thermal part, and no spin–orbit coupling. The cell is neutral, and the surface has no defects but those named."}, "known_errors": ["Against 5 measured barriers along steps, r²SCAN+rVV10's median error is 35% (0.27 eV), and against 10 measured Ehrlich–Schwoebel barriers it is 0.15 eV (120% of their mean size), with 0.68 eV the worst. PBEsol's are 39% and 136%, and RPBE's 30% and 98%. Always guessing the median measured value would err by 18% and 0.05 eV (44%), so both miss our marks. It was noticed afterwards that one measured descent probably counts from a trap at the step's brink. Counted so, r²SCAN+rVV10's median error falls to 0.10 eV (85%), which still misses. Real steps have kinks, at which descent can be easier. On flat faces, mostly of metals, r²SCAN+rVV10's barriers have a median error of 26% against 87 measurements, which misses our mark of 20%.", "Against 26 measured adsorption energies of metal atoms, nearly all on metals, r²SCAN+rVV10's median error is 26% (0.53 eV; always guessing the measured median gives 15%), and it binds too strongly in 21. That misses our mark of 10%.", "A harder search from other starts, begun on another potential, was made for 7 random cases of this sort (1 slower one had not ended, and may do worse). It changed none of 27 barriers by over 0.03 eV, and 1 more had a value in only one of the searches. Rearranged structures are only met by chance, and it met one over 0.1 eV below the usual search's lowest in none of those cases.", "In 4 random cases at steps, one more layer with a finer k-mesh and more vacuum changed barriers by a mean of 0.02 eV (4% of their mean size) and at most 0.05 eV, and adsorption energies by a mean of 0.01 eV (1% or less of their mean size) and at most 0.01 eV. It changed one case's Ehrlich–Schwoebel barriers by more, from +0.09 to -0.06 eV by a hop, and from -0.07 to -0.16 by exchange. Wider terraces weren't tried. "], "meanings": "An adsorption energy is from the clean slab and the free atom, and is negative where the atom binds. The terrace's hop runs along the step, between the first and second rows behind the edge's own. A barrier for descending counts from the lowest site at the brink, or from the terrace's if the brink has none. An Ehrlich–Schwoebel barrier is the descent's saddle less that of the terrace's hop. In an exchange the adatom takes the place of an atom of the edge, and pushes it out to the step's foot. Exchange on the terrace and along the foot isn't covered, though on some (100) faces it is the terrace's easier move.", "doubts": ["Some of these results are doubtful; see the notes after them."], "energies_eV": {"barrier for hopping on the terrace": {"r²SCAN+rVV10": 0.473, "PBEsol": 0.465, "RPBE": 0.436}, "barrier for hopping along the step's foot": {"r²SCAN+rVV10": 0.586, "PBEsol": 0.592, "RPBE": 0.564}, "barrier for descending by a hop": {"r²SCAN+rVV10": 1.74, "PBEsol": 1.74, "RPBE": 1.625}, "Ehrlich–Schwoebel barrier, by a hop": {"r²SCAN+rVV10": 1.715, "PBEsol": 1.695, "RPBE": 1.597}, "barrier for descending by exchange": {"r²SCAN+rVV10": 1.803, "PBEsol": 1.623, "RPBE": 1.612}, "Ehrlich–Schwoebel barrier, by exchange": {"r²SCAN+rVV10": 1.779, "PBEsol": 1.577, "RPBE": 1.584}, "energy at the step's foot, from the terrace": {"r²SCAN+rVV10": -0.854, "PBEsol": -0.921, "RPBE": -0.761}, "adsorption energy at the step's foot": {"r²SCAN+rVV10": -7.207, "PBEsol": -7.966, "RPBE": -6.714}}, "agreement_between_methods": ["The barrier for hopping along the step's foot spans 0.028 eV among these 3 methods, or 5% of their mean size.", "The adsorption energy at the step's foot spans 1.252 eV among these 3 methods, or 17% of their mean size.", "Of descent by a hop and descent by exchange, descent by a hop is lower in r²SCAN+rVV10, while descent by exchange is lower in PBEsol, while the two lie within 0.02 eV in RPBE.", "They agree on the sign of each energy that more than one of them gives."], "rates_per_second": {"about": "At 25, 100, 250 and 400 °C, for crossing one copy of that saddle from the site that its barrier counts from, by transition-state theory with no tunnelling or recrossing. Every method takes r²SCAN+rVV10's prefactors, which treat the adatom alone, on a held slab, as a quantum harmonic oscillator. The prefactors haven't been checked against measurements, and an error of 0.1 eV in a barrier changes a rate 49-fold at 25 °C and 5.6-fold at 400 °C.", "hopping on the terrace": {"prefactor": "1.9e12, 1.9e12, 1.9e12, 1.9e12 (from vibrations of 1.8, 3.1 and 6.4 THz at the site, and 2.9 and 6.5 THz across the saddle)", "r²SCAN+rVV10": "2.0e4, 7.9e5, 5.3e7, 5.5e8", "PBEsol": "2.7e4, 1.0e6, 6.4e7, 6.4e8", "RPBE": "8.2e4, 2.5e6, 1.2e8, 1.0e9", "fastest_over_slowest": "4.2, 3.2, 2.3, 1.9"}, "hopping along the step's foot": {"prefactor": "2.4e12, 2.4e12, 2.4e12, 2.4e12 (from vibrations of 2.2, 3.9 and 5.8 THz at the site, and 3.7 and 5.6 THz across the saddle)", "r²SCAN+rVV10": "3.0e2, 3.0e4, 5.5e6, 9.9e7", "PBEsol": "2.4e2, 2.5e4, 4.8e6, 9.0e7", "RPBE": "7.2e2, 5.9e4, 9.0e6, 1.5e8", "fastest_over_slowest": "3, 2.4, 1.9, 1.6"}, "descending by a hop": {"prefactor": "3.2e12, 3.1e12, 3.1e12, 3.1e12 (from vibrations of 1.9, 2.9 and 6.1 THz at the site, and 2.1 and 5.1 THz across the saddle)", "r²SCAN+rVV10": "1.2e-17, 9.9e-12, 5.4e-5, 2.9e-1", "PBEsol": "1.2e-17, 9.9e-12, 5.4e-5, 2.9e-1", "RPBE": "1.1e-15, 3.5e-10, 6.9e-4, 2.1e0", "fastest_over_slowest": "88, 36, 13, 7.3"}, "descending by exchange": {"prefactor": "1.9e12, 1.9e12, 1.9e12, 1.9e12 (assumed to be that for hopping on the terrace, so these rates may be tenfold off or more)", "r²SCAN+rVV10": "6.4e-19, 8.6e-13, 8.2e-6, 6.1e-2", "PBEsol": "7.1e-16, 2.3e-10, 4.5e-4, 1.4e0", "RPBE": "1.1e-15, 3.3e-10, 5.7e-4, 1.6e0", "fastest_over_slowest": "1.7e3, 3.8e2, 69, 27"}}, "sites_and_saddles_in_r²SCAN+rVV10": {"terrace site": {"nearest_neighbours_A": "1 W at 2.66, 1 W at 2.67, 1 W at 2.98, 1 W at 3.03", "distance_beyond_the_edge's_row_A": -3.79, "height_over_the_edge's_row_A": 2.2, "most_displaced_atom_of_the_slab": "W, by 0.08 Å", "adatom's_Bader_charge_e": 0.89, "adatom's_Hirshfeld_moment_muB": 0.67, "cell's_moment_muB": 0.97, "change_in_the_work_function_eV": -0.81, "atoms_around_the_adatom_A": "Zr 0.00 0.00 0.00; W 0.94 0.86 -2.33; W -0.90 -1.70 -1.85; W -1.80 0.82 -2.23; W 1.84 -1.63 -1.79; W 0.00 -0.85 -4.22"}, "saddle on the terrace": {"energy_over_the_terrace_site_eV": 0.473, "nearest_neighbours_A": "2 W at 2.60", "distance_beyond_the_edge's_row_A": -3.76, "height_over_the_edge's_row_A": 2.22, "most_displaced_atom_of_the_slab": "W, by 0.10 Å", "adatom's_Bader_charge_e": 0.91, "adatom's_Hirshfeld_moment_muB": 0.42, "cell's_moment_muB": 0.46, "change_in_the_work_function_eV": -0.78, "adatom's_rough_share_of_the_motion_along_the_path": 0.96, "atoms_around_the_adatom_A": "Zr 0.00 0.00 0.00; W -0.47 0.92 -2.38; W 0.42 -1.72 -1.90; W 2.22 0.85 -2.29; W -2.26 -1.60 -1.82; W 3.16 -1.63 -1.83; W -3.20 0.88 -2.29"}, "site at the brink": {"energy_over_the_terrace_site_eV": 0.449, "nearest_neighbours_A": "1 W at 2.65, 1 W at 2.68, 1 W at 2.88, 1 W at 3.17", "distance_beyond_the_edge's_row_A": -1.34, "height_over_the_edge's_row_A": 2.16, "most_displaced_atom_of_the_slab": "W, by 0.06 Å", "adatom's_Bader_charge_e": 0.86, "adatom's_Hirshfeld_moment_muB": 0.74, "cell's_moment_muB": 1.1, "change_in_the_work_function_eV": -0.78, "atoms_around_the_adatom_A": "Zr 0.00 0.00 0.00; W 1.07 0.76 -2.30; W -0.75 -1.78 -1.86; W -1.69 0.75 -2.21; W 1.96 -1.70 -1.82; W 0.08 3.26 -2.73; W 0.09 -0.98 -4.16; W -3.48 -1.71 -1.86"}, "saddle of the descent by a hop": {"energy_over_the_terrace_site_eV": 2.188, "nearest_neighbours_A": "2 W at 2.62", "distance_beyond_the_edge's_row_A": 0.92, "height_over_the_edge's_row_A": 1.97, "most_displaced_atom_of_the_slab": "W, by 0.07 Å", "adatom's_Bader_charge_e": 0.68, "adatom's_Hirshfeld_moment_muB": 1.27, "cell's_moment_muB": 1.68, "change_in_the_work_function_eV": -0.81, "adatom's_rough_share_of_the_motion_along_the_path": 0.95, "atoms_around_the_adatom_A": "Zr 0.00 0.00 0.00; W 1.42 0.55 -2.13; W -1.45 0.54 -2.12; W 0.39 3.02 -2.50; W 0.33 -1.30 -3.83; W -2.35 3.03 -2.50; W -0.53 1.29 -4.40; W 4.10 0.52 -2.07"}, "saddle of the descent by exchange": {"energy_over_the_terrace_site_eV": 2.252, "nearest_neighbours_A": "1 W at 2.48, 1 W at 2.77, 1 W at 2.86", "distance_beyond_the_edge's_row_A": -0.7, "height_over_the_edge's_row_A": 1.65, "most_displaced_atom_of_the_slab": "W, by 1.11 Å, with its neighbours 1 W at 2.42, 1 Zr at 2.48, 1 W at 2.77, 1 W at 2.83 Å", "adatom's_Bader_charge_e": 0.86, "adatom's_Hirshfeld_moment_muB": 0.0, "change_in_the_work_function_eV": -0.62, "adatom's_rough_share_of_the_motion_along_the_path": 0.19, "atoms_around_the_adatom_A": "Zr 0.00 0.00 0.00; W -0.36 -2.08 -1.29; W -1.24 1.58 -1.91; W 1.52 1.54 -1.88; W 2.41 -0.97 -1.49; W -2.97 -1.01 -1.50; W 0.50 -0.28 -3.66"}, "site at the step's foot": {"energy_over_the_terrace_site_eV": -0.854, "nearest_neighbours_A": "1 W at 2.73, 1 W at 2.77, 1 W at 2.78, 1 W at 3.04, 1 W at 3.20, 1 W at 3.27", "distance_beyond_the_edge's_row_A": 2.67, "height_over_the_edge's_row_A": 0.13, "most_displaced_atom_of_the_slab": "W, by 0.08 Å", "adatom's_Bader_charge_e": 1.04, "adatom's_Hirshfeld_moment_muB": 0.01, "cell's_moment_muB": 0.15, "change_in_the_work_function_eV": -0.41, "atoms_around_the_adatom_A": "Zr 0.00 0.00 0.00; W 0.99 0.81 -2.42; W -0.88 -1.74 -1.96; W -0.81 2.59 -0.58; W -1.79 0.78 -2.33; W 1.87 -1.72 -1.95; W 1.92 2.57 -0.62"}, "saddle along the step's foot": {"energy_over_the_terrace_site_eV": -0.268, "nearest_neighbours_A": "1 W at 2.66, 1 W at 2.70, 1 W at 2.78", "distance_beyond_the_edge's_row_A": 2.69, "height_over_the_edge's_row_A": 0.13, "most_displaced_atom_of_the_slab": "W, by 0.13 Å", "adatom's_Bader_charge_e": 1.03, "adatom's_Hirshfeld_moment_muB": 0.02, "cell's_moment_muB": 0.15, "change_in_the_work_function_eV": -0.39, "adatom's_rough_share_of_the_motion_along_the_path": 0.97, "atoms_around_the_adatom_A": "Zr 0.00 0.00 0.00; W -0.43 0.85 -2.48; W 0.47 -1.78 -1.98; W 0.54 2.66 -0.58; W 2.29 0.81 -2.34; W -2.23 -1.71 -1.94; W -2.17 2.62 -0.60; W -3.17 0.80 -2.33; W 3.21 -1.72 -1.96"}}, "clean_surface": {"work_function_eV": {"r²SCAN+rVV10": 4.75, "PBEsol": 4.71, "RPBE": 4.47}, "largest_Hirshfeld_moment_of_an_atom_muB": {"r²SCAN+rVV10": 0.26, "PBEsol": 0.0, "RPBE": 0.0}}, "free_atom": {"moment_muB": {"r²SCAN+rVV10": 4.0, "PBEsol": 4.0, "RPBE": 2.0}, "note": "Each is that method's lowest state, while the real atom has 2 unpaired electrons (by ASE's table)."}, "notes_on_the_results": {"doubts": ["The clean slab is magnetic in r²SCAN+rVV10 (up to 0.26 μB on an atom), but not in PBEsol and RPBE. That magnetism may be an error of the functional, which its values then carry."]}, "run_times": ["r²SCAN+rVV10 relaxation of a bulk metal in the DFT code (1 atoms): 9 s on 8 vCPUs (AMD EPYC).", "r²SCAN+rVV10 relaxation of a clean slab (80 atoms): 2,432 s on 16 vCPUs (AMD EPYC).", "search for sites and paths on the learned potential PET-MAD-S v1.6.0 (81 atoms): 215 s on 8 vCPUs (AMD EPYC).", "r²SCAN+rVV10 single points that steer the search in the DFT code, 6 runs (81 atoms): 25 to 56 s each on one H100.", "search for sites and paths on the learned potential PET-OMAD-S v1.0.0, corrected to the DFT points so far, 3 runs (81 atoms): 156 to 448 s each on 8 vCPUs (AMD EPYC, Intel Xeon).", "r²SCAN+rVV10 points that settle a minimum, and its search for lower states, in the DFT code, 3 runs (81 atoms): 67 to 97 s each on one H100.", "r²SCAN+rVV10 points that settle a saddle, and its search for lower states, in the DFT code, 4 runs (81 atoms): 83 to 129 s each on one H100.", "r²SCAN+rVV10 single point of a clean slab, with the search for lower states, in the DFT code (80 atoms): 2,978 s on 16 vCPUs (AMD EPYC).", "r²SCAN+rVV10 states of a free atom in the DFT code (1 atoms): 291 s on 8 vCPUs (AMD EPYC).", "r²SCAN+rVV10 single points for the adatom's vibrations in the DFT code, 6 runs (81 atoms): 51 to 75 s each on one H100.", "PBEsol relaxation of a bulk metal in the DFT code (1 atoms): 8 s on 8 vCPUs (AMD EPYC).", "PBEsol relaxation of a clean slab, 2 runs (80 atoms): 50 to 360 s each on 16 vCPUs (AMD EPYC).", "PBEsol single point of a clean slab, with the search for lower states, in the DFT code (80 atoms): 309 s on 16 vCPUs (AMD EPYC).", "PBEsol states of a free atom in the DFT code (1 atoms): 100 s on 8 vCPUs (AMD EPYC).", "PBEsol points that settle a minimum, and its search for lower states, in the DFT code, 3 runs (81 atoms): 33 s each on one H100.", "PBEsol points that settle a saddle, and its search for lower states, in the DFT code, 4 runs (81 atoms): 40 to 57 s each on one H100.", "RPBE relaxation of a bulk metal in the DFT code (1 atoms): 7 s on 8 vCPUs (AMD EPYC).", "RPBE relaxation of a clean slab, 2 runs (80 atoms): 54 to 325 s each on 16 vCPUs (AMD EPYC).", "RPBE single point of a clean slab, with the search for lower states, in the DFT code (80 atoms): 349 s on 16 vCPUs (AMD EPYC).", "RPBE states of a free atom in the DFT code (1 atoms): 22 s on 8 vCPUs (AMD EPYC).", "RPBE points that settle a minimum, and its search for lower states, in the DFT code, 3 runs (81 atoms): 36 to 47 s each on one H100.", "RPBE points that settle a saddle, and its search for lower states, in the DFT code, 4 runs (81 atoms): 42 to 52 s each on one H100."]}